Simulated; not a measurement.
{"formula": "Mg14FeSn", "space_group": "P-6m2", "property": "electric field gradients and quadrupole couplings", "method": {"name": "r²SCAN", "program": "dft", "known_error": "In our tests on 74 crystals, none a known magnet or with a U, 83 quadrupole couplings lay typically 10% from the measured ones, but small ones can be far off, and in four salts with nearly degenerate d orbitals Fe's Mössbauer splittings were mostly 1.6 to 3 times too large."}, "notes": ["The gradients are for atoms at rest. Vzz is the tensor's principal value of largest size. A coupling is the size of eQVzz/h, for the isotope's tabulated quadrupole moment Q (Stone, IAEA, INDC(NDS)-0833, 2021). A site's number counts its element's sites in the structure's order.", "Spin–orbit coupling is left out, which can move the gradients at and beside Sn. In our tests it moved some heavy elements' by next to nothing, and Bi's in Bi₂Se₃ by over half.", "The gradients are those of the magnetic state, whose order, uneven filling of the orbitals or slight distortion can give a site a gradient or an asymmetry that the structure's symmetry forbids. Where it makes a site's atoms differ, the largest is given. An NQR line leaves out the hyperfine field of that order, which would split it.", "The remaining notes are on the crystal's structure and ground state.", "r²SCAN puts the magnetic metals Cr, Fe and Co too low in energy beside many of their compounds, so one that has been made can seem unstable, most of all where that element is among its competing phases.", "r²SCAN can give a metal moments that are too large, or that the real one lacks, and can choose the wrong order."], "caution": "Some of these results are doubtful; see the notes after them.", "values": {"sites": {"Mg1": {"Vzz_1e21_V_per_m2": 0.04, "asymmetry": 0.0, "Vzz_axis": "along c", "isotope": "25Mg", "quadrupole_coupling_size_MHz": 0.193, "highest_NQR_line_MHz": 0.058}, "Mg2": {"Vzz_1e21_V_per_m2": -0.52, "asymmetry": 0.4, "Vzz_axis": "at right angles to c (towards a neighbouring Fe)", "isotope": "25Mg", "quadrupole_coupling_size_MHz": 2.52, "highest_NQR_line_MHz": 0.734}, "Mg3": {"Vzz_1e21_V_per_m2": 0.48, "asymmetry": 0.07, "Vzz_axis": "at right angles to c (towards a neighbouring Sn)", "isotope": "25Mg", "quadrupole_coupling_size_MHz": 2.3, "highest_NQR_line_MHz": 0.69}, "Mg4": {"Vzz_1e21_V_per_m2": 0.44, "asymmetry": 0.65, "Vzz_axis": "towards a neighbouring Sn", "isotope": "25Mg", "quadrupole_coupling_size_MHz": 2.13, "highest_NQR_line_MHz": 0.599}, "Fe": {"Vzz_1e21_V_per_m2": -1.85, "asymmetry": 0.0}, "Sn": {"Vzz_1e21_V_per_m2": null}}}, "structure": {"cell": {"a": 6.274, "c": 10.114}, "sites": [["Mg", "2g", 0, 0, 0.2508], ["Mg", "3j", 0.8343, 0.1657, 0], ["Mg", "3k", 0.833, 0.167, 0.5], ["Mg", "6n", 0.4971, 0.5029, 0.2425], ["Fe", "1c", "1/3", "2/3", 0], ["Sn", "1d", "1/3", "2/3", 0.5]], "relaxed_in": "r²SCAN", "starting_structure": "a calculated one from the Alexandria database"}, "ground_state": {"method": "r²SCAN", "program": "dft", "energy_above_hull_meV_per_atom": 97, "magnetic_order": "ferromagnetic"}, "notes_on_the_results": {"notes": ["In 10²¹ V/m², Vzz comes out as −0.23 (asymmetry 0.00) at Sn. That isn't given as a value, since it changes much with the k-points.", "At Mg1, a coarser mesh of k-points changes the gradient by 20%.", "At Mg3, a coarser mesh of k-points changes the gradient by 7%.", "At Fe, a coarser mesh of k-points may change the gradient by up to a quarter, or by 0.04 × 10²¹ V/m² where it is small.", "The remaining notes are on the crystal's structure and ground state.", "A non-collinear magnetic order, of which none was calculated, is likely to be lower."]}, "run_times": {"this_property": ["r²SCAN single point with electric field gradients, 2 runs (16 atoms, spin-polarised): 43 s (700 k-points) and 52 s (320 k-points) on 16 vCPUs."]}}